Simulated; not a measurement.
{"formula": "SiC", "crystal": "3C-SiC", "space_group": "F-43m", "property": "how much a point defect lowers the lattice thermal conductivity", "of": {"defect": "As between the atoms", "charge": 1, "unpaired_electrons": 2, "masses_amu": {"As": 74.9}, "1e20_per_cm3_as_percent_of_the_atoms": 0.1}, "series": ["Defects between the atoms in 3C-SiC, at a charge of +1, as scatterers of heat", "As between the atoms in 3C-SiC, at each charge, as a scatterer of heat", "As between the atoms in different crystals, at a charge of +1, as a scatterer of heat"], "method": {"programs": "VASP 6.6.1 for the forces, phono3py 4.13 for three-phonon scattering and the Boltzmann equation, FourPhonon 1.3 for four-phonon scattering, and our own scripts for the sum over the three lowest branches, isotope scattering (by Tamura's formula), relaxations, force constants and T-matrix", "steps": ["The defect's spin and starting structure were taken from a separate search of ours in VASP, among several structures.", "It was relaxed in r²SCAN in supercells of 64 and 216 sites, and from r²SCAN's structure in HSE06 and in PBEsol in 64, each at that method's own lattice constants, in a uniform background charge, with its spin held. Since one k-point can distort a defect in the small supercell, r²SCAN relaxed it there with 4 symmetric ones, and the force that one alone then leaves was taken out of the other two methods' relaxations. Its distances and stretching constants are given for the large supercell in r²SCAN, and for the small one in the other two. ", "In each of those, force constants were calculated for the guest and its first neighbours, and for any far-moved or spin-bearing atoms and their neighbours, by moves of ±0.02 Å, with symmetry used for equivalent atoms. In r²SCAN's small supercell that was done for the nearest 21 atoms, out to about the second neighbours, and every method takes the outer ones' part from there. HSE06 and PBEsol take the change from the small supercell to the large one from r²SCAN. Further out, to about 8 Å, the change in the force constants comes from the defect's strain and the pure crystal's third-order constants.", "Each phonon's rate of scattering is the T-matrix's, which holds to all orders for one defect in an endless crystal (after Mingo and others, 2010). It's averaged over the defect's orientations, multiplied by the concentration, and added to the phonon's other rates. A rate that is given for a frequency is a weighted mean over the phonons within about 12% of it, each scaled to it as the fourth power (or within about 20% and as the square, for the pure crystal's). So near a sharp resonance it can be far from the rate at that very frequency. Mass and bonds interfere, so their separate parts don't add up to the whole. A resonance here is a frequency at which one scattering channel's phase shift rises through an odd multiple of π/2, where that channel scatters as strongly as it can. It may be sharp or very broad, and is counted only if the shift goes on by at least 0.1π before it falls back. The shifts are found with the crystal's spectrum smoothed over about 0.2% of its highest frequency, so a resonance that needs a sharper feature of that spectrum, such as a flat band's edge, isn't counted. In 200 tests on coarser grids of frequencies and wavevectors, 96% gave the same result within 3%. In the others the lowest resonance moved by up to 60%, or was found on only one grid.", "The pure crystal was relaxed in each method, at 0 K and with no thermal expansion. HSE06's was relaxed in r²SCAN with the hybrid's change in the forces and stress added, as found in a supercell of 64 atoms.", "Its harmonic force constants come from moving each atom by ±0.02 Å, in r²SCAN in a supercell of 216 atoms. HSE06's and PBEsol's are those, plus the method's own difference from r²SCAN in 64 atoms. Each supercell has one k-point, away from Γ, and a cutoff of 420 eV. The dipoles' long-range part has VASP's Born charges in PBEsol, and the electronic permittivity in r²SCAN from our DFT code. It's multiplied by 1.02 in HSE06 and 0.92 in PBEsol, as fitted to their distant force constants.", "Its third- and fourth-order constants were fitted to the forces in small, randomly shaken supercells, in r²SCAN and in PBEsol. HSE06 has no fit of its own. It takes r²SCAN's, with the third order multiplied by 1.02, the ratio of the two methods' cubic forces in one shaken supercell.", "The conductivity is the lattice's alone, with three-phonon, four-phonon and natural isotope scattering, and is a mean over directions unless one is named. Relaxation times were summed over a mesh of 29,791 wavevectors, except in the three lowest branches, which our own script summed over 6,000 distinct ones that crowd towards Γ. There the three- and four-phonon rates are interpolated, with the three-phonon ones near Γ calculated on meshes two and four times as fine. For longer waves than were calculated, both are taken to fall as the square of the frequency. What the full solution of the Boltzmann equation adds to the relaxation times' result was taken from a mesh of 9,261 wavevectors, and the tunnelling between branches was added."], "known_error": "This method missed our pass mark against measurements at 300 K. For 11 impurities that give few free carriers, r²SCAN's added thermal resistivity is typically off by a factor of 1.6, either way, where the mark was 1.5. The worst three are off by 2.5 to 3, and the conductivity itself typically by 22%. Of 21 pairs of their samples that differ clearly, 15 are in the right order. A twelfth impurity gave no result. No interstitial is in that check. It's much worse for dopants that give free carriers. For five in Si, 3C-SiC and GaN, the measured added resistivity is typically four times r²SCAN's, and can be far more, probably because the carriers' own scattering is left out. So these values aren't those of a crystal with that many free carriers. The change in the force constants is cut off beyond the nearest atoms, in every method alike. Against r²SCAN's own forces for a frozen sound wave, on ten dopants, that put the bonds' part of the scattering off by about 10% in the middle of the acoustic band, and by a typical factor of 1.5 (2.7 at worst) at the lowest frequencies tested, either way. Against published calculations of 12 defects, r²SCAN's added resistivity is within 40% for nine. For three shallow dopants it's about two to four times smaller than theirs, which we haven't explained."}, "results": {"r²SCAN": {"mean_conductivity_at_300_K_without_free_carriers_W_per_m_K": {"pure": 477, "1e17 per cm³": 472, "1e18 per cm³": 437, "1e19 per cm³": 310, "1e20 per cm³": 138, "1e21 per cm³": 37.4}, "defects_per_cm3_that_lower_it_by": {"a tenth": 1.2e+18, "half": 2.5e+19}, "with_1e20_defects_per_cm3": {"fall_at_300_K_percent": 71, "added_thermal_resistivity_at_300_K_m_K_per_kW": 5.2, "conductivity_at_300_K_with_part_of_the_scattering_W_per_m_K": {"the change of the bonds alone, as if the guest had no mass": 168}, "other_conductivities_W_per_m_K": {"at 200 K": {"pure": 921, "with_defects": 181}, "at 400 K": {"pure": 317, "with_defects": 114}, "at 600 K": {"pure": 190, "with_defects": 86.3}, "with boundaries that limit free paths to 20 nm, at 300 K": {"pure": 37.9, "with_defects": 24.9}, "with boundaries that limit free paths to 100 nm, at 300 K": {"pure": 115, "with_defects": 46.3}, "with boundaries that limit free paths to 1000 nm, at 300 K": {"pure": 282, "with_defects": 69.8}}, "below_which_half_of_the_heat_is_carried_by_relaxation_times_at_300_K": {"frequency_THz": {"pure": 5.7}, "free_path_nm": {"pure": 470}}, "mean_scattering_rates_of_phonons_at_300_K_per_ns": {"2 THz": {"by_the_defects": 1.6, "by_their_bonds_alone": 0.96, "in_the_pure_crystal": 1.9}, "3 THz": {"by_the_defects": 13, "by_their_bonds_alone": 7.6, "in_the_pure_crystal": 9.2}, "4 THz": {"by_the_defects": 120, "by_their_bonds_alone": 65, "in_the_pure_crystal": 8.1}, "6 THz": {"by_the_defects": 410, "by_their_bonds_alone": 180, "in_the_pure_crystal": 25}, "8 THz": {"by_the_defects": 230, "by_their_bonds_alone": 190, "in_the_pure_crystal": 28}, "12 THz": {"by_the_defects": 150, "by_their_bonds_alone": 120, "in_the_pure_crystal": 100}}}, "lowest_resonance": {"frequency_THz": 4.8}, "the_guest's_neighbours": [{"to": "3 Si", "distance_Å": 2.21, "stretching_constant_eV_per_Å2": 14.2}, {"to": "1 Si", "distance_Å": 2.23, "stretching_constant_eV_per_Å2": 13.0}], "principal_stiffnesses_against_moving_that_atom_alone_eV_per_Å2": {"As": [20.8, 26.3, 28.0]}}, "HSE06": {"mean_conductivity_at_300_K_without_free_carriers_W_per_m_K": {"pure": 517, "1e17 per cm³": 510, "1e18 per cm³": 463, "1e19 per cm³": 315, "1e20 per cm³": 129, "1e21 per cm³": 33.1}, "defects_per_cm3_that_lower_it_by": {"a tenth": 9.5e+17, "half": 1.9e+19}, "with_1e20_defects_per_cm3": {"fall_at_300_K_percent": 75, "added_thermal_resistivity_at_300_K_m_K_per_kW": 5.8, "conductivity_at_300_K_with_part_of_the_scattering_W_per_m_K": {"the change of the bonds alone, as if the guest had no mass": 154}, "other_conductivities_W_per_m_K": {"at 200 K": {"pure": 986, "with_defects": 163}, "at 400 K": {"pure": 344, "with_defects": 110}, "at 600 K": {"pure": 207, "with_defects": 85.4}, "with boundaries that limit free paths to 20 nm, at 300 K": {"pure": 39.1, "with_defects": 25.6}, "with boundaries that limit free paths to 100 nm, at 300 K": {"pure": 121, "with_defects": 47.5}, "with boundaries that limit free paths to 1000 nm, at 300 K": {"pure": 305, "with_defects": 69.2}}, "below_which_half_of_the_heat_is_carried_by_relaxation_times_at_300_K": {"frequency_THz": {"pure": 5.8}, "free_path_nm": {"pure": 510}}, "mean_scattering_rates_of_phonons_at_300_K_per_ns": {"2 THz": {"by_the_defects": 2.5, "by_their_bonds_alone": 1.8, "in_the_pure_crystal": 1.9}, "3 THz": {"by_the_defects": 28, "by_their_bonds_alone": 22, "in_the_pure_crystal": 8.5}, "4 THz": {"by_the_defects": 350, "by_their_bonds_alone": 290, "in_the_pure_crystal": 7.4}, "6 THz": {"by_the_defects": 380, "by_their_bonds_alone": 170, "in_the_pure_crystal": 22}, "8 THz": {"by_the_defects": 230, "by_their_bonds_alone": 200, "in_the_pure_crystal": 28}, "12 THz": {"by_the_defects": 150, "by_their_bonds_alone": 120, "in_the_pure_crystal": 91}}}, "lowest_resonance": {"frequency_THz": 4.0}, "the_guest's_neighbours": [{"to": "3 Si", "distance_Å": 2.2, "stretching_constant_eV_per_Å2": 15.5}, {"to": "1 Si", "distance_Å": 2.22, "stretching_constant_eV_per_Å2": 13.8}], "principal_stiffnesses_against_moving_that_atom_alone_eV_per_Å2": {"As": [20.8, 26.6, 28.4]}}, "PBEsol": {"no_result": "Its force constants in PBEsol, in the small supercell, leave one distortion unstable, but relaxing along that gained under 1 meV. So either its well is too flat for these force constants to resolve, or the single k-point has softened it, and no harmonic scattering rates can be given."}}, "agreement": "At 300 K, 1e20 of these defects per cm³ lower the mean conductivity by 71% in r²SCAN and 75% in HSE06. So the methods agree closely on the added resistivity, whose largest value is 1.12 times the smallest. The lowest resonance is at 4.8 THz in r²SCAN and 4.0 THz in HSE06.", "structure": {"host": {"cell_in_Å": {"r²SCAN": {"a": 4.354}, "HSE06": {"a": 4.344}, "PBEsol": {"a": 4.358}}, "sites_in_r²SCAN": [["Si", "4a", 0.0, 0.0, 0.0], ["C", "4c", 0.25, 0.25, 0.25]], "starting_structure": "a measured one from the Crystallography Open Database"}, "the_guest's_place_in_r²SCAN_as_fractions_of_the_cell": [0.233, 0.749, 0.767], "nearby_atoms_in_r²SCAN_in_Å_from_the_guest_with_x_along_a_and_y_in_the_plane_of_a_and_b": [["As", 0.0, 0.0, 0.0], ["Si", -1.12, 1.55, 1.12], ["Si", 1.34, -1.28, 1.2], ["Si", -1.2, -1.28, -1.34], ["Si", 1.31, 1.25, -1.31], ["C", -2.0, -0.67, 2.0], ["C", 2.3, 0.0, 2.15], ["C", -2.15, 0.0, -2.3], ["C", 0.14, 2.33, 2.16], ["C", -2.16, 2.33, -0.14], ["C", 0.17, -2.34, 2.15], ["C", -2.15, -2.34, -0.17], ["C", -2.2, 0.68, 2.2], ["C", 2.3, 2.23, -0.07], ["C", 0.07, 2.23, -2.3], ["C", 2.3, -2.22, -0.08], ["C", 0.08, -2.22, -2.3], ["C", 2.29, 0.0, -2.29]]}, "notes": {"on all the methods": ["These values are for this defect alone, spread at random, with no clusters or precipitates. The higher concentrations may be far more than the crystal can dissolve.", "A charged defect comes with free carriers or with other defects that balance its charge, and their own scattering is left out, as is any heat that carriers conduct. For a shallow dopant, the free carriers can scatter more than the dopant does.", "The charge's pull on the ions is included only within the supercell. In 16 tests in r²SCAN, carrying it on to 11 Å by Coulomb's law typically raised the added resistivity by about 10% (from −4 to +21%), so it's probably a little low here, unless other charges screen that pull. The rates at the lowest frequencies typically rose by half, and at most nearly threefold, while some others fell. In 56 more tests it moved the lowest resonance by over 10% in about a tenth, and at most by a factor of two.", "Scattering by the defect's spin, or by its hopping between equivalent distortions, is left out.", "Spin–orbit coupling is left out.", "In r²SCAN, the added resistivity at 1e20 per cm³ changes by 7.7% without the finest mesh of wavevectors, by relaxation times, and by 0.89% if the second neighbours' own force constants come from the strain alone.", "The pure crystal's own force constants and scattering rates were calculated once beforehand, in 93 core-hours, which the runs below leave out.", "VASP prints its BRMIX warning once in a charged cell's first, rough run, since that starts from neutral atoms' density. That one is harmless."], "on HSE06": ["One distortion of the atoms around the defect is nearly unstable, with 4.4% of its stiffness in the pure crystal. Small errors in the force constants then matter much, so these values are rough."]}, "run_times": ["r²SCAN relaxation in VASP, 3 runs (65 to 217 atoms): 776 to 1,739 s each on 32 vCPUs (AMD EPYC, Intel Xeon).", "r²SCAN relaxation in VASP (65 atoms): 64 s on 16 vCPUs (AMD EPYC).", "r²SCAN force constants in VASP, 3 runs (65 atoms): 425 to 1,724 s each on 16 vCPUs (AMD EPYC, Intel Xeon).", "the change in the force constants, and the supercell's stability, 10 runs: 1 to 2 s each on 4 vCPUs (AMD EPYC).", "r²SCAN force constants in VASP, 9 runs (217 atoms): 1,710 to 2,787 s each on 32 vCPUs (AMD EPYC, Intel Xeon).", "the T-matrix, and the Boltzmann equation in phono3py, 2 runs: 414 to 463 s each on 16 vCPUs (AMD EPYC).", "the scattering's phase shifts, for any resonances, 2 runs: 70 to 82 s each on 16 vCPUs (AMD EPYC, Intel Xeon).", "HSE06 relaxation in VASP (65 atoms): 406 s on 16 vCPUs (AMD EPYC).", "HSE06 single point, with the orbitals' phases, in VASP (65 atoms): 260 s on 16 vCPUs (AMD EPYC).", "HSE06 force constants in VASP, 3 runs (65 atoms): 1,767 to 1,942 s each on 16 vCPUs (AMD EPYC, Intel Xeon).", "PBEsol relaxation in VASP, 2 runs (65 atoms): 135 to 188 s each on 16 vCPUs (AMD EPYC).", "PBEsol force constants in VASP, 2 runs (65 atoms): 315 to 958 s each on 16 vCPUs (AMD EPYC)."]}